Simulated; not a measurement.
{"formula": "ZnWO3F2", "space_group": "Cmcm", "property": "point defect", "of": {"defect": "Zn on W's site"}, "method": {"name": "r²SCAN supercell at one k-point, searched from several starting structures in PBEsol, corrected for its size, and set against HSE06's band edges", "program": "VASP 6.6.1, with our DFT code for the band edges and the permittivity, and pydefect 0.10.1 for the correction"}, "notes": ["Charges from +4 to −4 were calculated, in a supercell of 70 atoms whose images lie 9.6 Å apart. There, at one mean-value k-point, away from Γ, VASP relaxed 30 defect structures with PBEsol, and then, with r²SCAN, the best at each charge that the defect held. A relaxation stops, often at its first step in the second functional, once it is predicted to gain under 4 meV more in the first or 8 meV in the second, and that gain is counted. One that runs out of steps may have up to 50 meV left. The size correction (after Kumagai and Oba) uses a static permittivity of 9 to 62 by axis.", "The band edges are HSE06's, by our DFT code, 5.0 eV apart. Aligned by the mean electrostatic potential, HSE06's valence-band top lies 0.82 eV below r²SCAN's, and its conduction-band bottom 0.42 eV above r²SCAN's, whose gap is 3.81 eV with the supercell's settings. These values leave out spin–orbit coupling, which narrows the ground state's gap by 0.03 eV. Unless it is said below, a deep level stays put while those edges move, so its depth changes by that edge's shift.", "Each charge's spin was chosen at a k-point that splits degenerate levels, and in PBEsol unless another came close there, so a higher one may be the true one. This Zn has no valence electron left to give once the defect's charge is −4, so at −2 the further holes are on the host's atoms. Only the nearest neighbours are listed, so longer bonds may be left out.", "The remaining notes are on the crystal's structure and ground state.", "In a wide-gap oxide of Ti, V, Nb, Ta, Mo or W, the gap in r²SCAN is typically 0 to 15% below the measured edge of absorption, by our tests."], "caution": "Some of these results are doubtful; see the notes after them.", "structure": {"cell": {"a": 3.655, "b": 10.042, "c": 9.627}, "sites": [["Zn", "4a", 0, 0, 0], ["W", "4c", 0, 0.2686, 0.25], ["O", "4c", 0, 0.8136, 0.25], ["O", "8f", 0, 0.157, 0.11], ["F", "8f", 0, 0.4296, 0.1095]], "relaxed_in": "r²SCAN", "starting_structure": "a calculated one from the Open Quantum Materials Database"}, "values": {"stable_charges": null, "transition_levels": null}, "ground_state": {"method": "r²SCAN", "program": "our DFT code", "energy_above_hull_meV_per_atom": 14, "magnetic_order": "none"}, "notes_on_the_results": {"notes": ["The defect's levels aren't settled, since at a charge of 0 a run didn't finish or didn't settle, and at a charge of +4, +3, +1, −1 and −4 the whole cell rearranged. Started from the same rearrangement, the perfect supercell gains nothing that matters in PBEsol, so the rearrangement is the defect's own, and reaches too far for this cell.", "The study goes on without counting those runs of the defect, so none of the numbers below is settled. That leaves no calculated state at a charge of +4, +3 and +1, though one there may be stable. It may lie far lower, so any formation energy below may be far too high, and any charge beyond those that were calculated is a guess. As the Fermi level rises through the gap, the defect's charge goes from +2 to 0, then −1, then −2, then −3, then −4. (+2/0) isn't settled: at a charge of +1, a state that holds its electron may be missing. Whatever that state's energy, the charges +2 and 0 cross 1.40 eV above the valence-band top and 3.64 eV below the conduction-band bottom. The charge of 0 may not be stable at all, since the state at a charge of +1 may lie lower. (0/−1) lies 2.43 eV above the valence-band top and 2.61 eV below the conduction-band bottom. (−1/−2) lies 2.56 eV above the valence-band top and 2.48 eV below the conduction-band bottom. (−2/−3) lies 3.95 eV above the valence-band top and 1.08 eV below the conduction-band bottom. (−3/−4) lies 4.40 eV above the valence-band top and 0.64 eV below the conduction-band bottom.", "At a charge of −4, it has 2 O at 1.78 Å, where W had 4 O at 1.75 to 1.88 Å and 2 F at 2.11 Å (of which 2 O are now 2.45 to 2.50 Å away and 2 F are now 2.87 to 3.04 Å away), and lies 0.8 Å off the site, and 4 Zn atoms have moved 0.6 to 0.7 Å towards the defect's site. At a charge of −3, with one unpaired electron and 89% of the atoms' spin on two O, it has 4 O at 1.84 to 2.09 Å and 2 F at 2.26 to 2.29 Å, where W had 4 O at 1.75 to 1.88 Å and 2 F at 2.11 Å, and 2 Zn atoms have moved 0.7 to 0.8 Å towards the defect's site. At a charge of −2, it has 4 O at 2.00 to 2.03 Å and 2 F at 2.04 Å, where W had 4 O at 1.75 to 1.88 Å and 2 F at 2.11 Å, and 2 O atoms have moved 1.0 Å off their sites, and two O have formed a bond of 1.51 Å. At a charge of −1, with one unpaired electron and 92% of the atoms' spin on two O, it has 2 O at 1.87 Å and 2 F at 1.94 to 1.99 Å, where W had 4 O at 1.75 to 1.88 Å and 2 F at 2.11 Å (of which 2 O are now 2.34 to 2.55 Å away), and lies 0.5 Å off the site, and 2 O atoms have moved 1.1 to 1.3 Å off their sites, and two O have formed a bond of 1.34 Å. At a charge of 0, with two unpaired electrons and 90% of the atoms' spin on two O, it has 2 O at 1.87 Å and 2 F at 1.90 Å, where W had 4 O at 1.75 to 1.88 Å and 2 F at 2.11 Å (of which 2 O are now 2.54 to 2.58 Å away), and lies 0.7 Å off the site, and 2 O atoms have moved 1.1 Å off their sites, and two O have formed a bond of 1.23 Å.", "Formation energy, not settled: 4.85 eV with the Fermi level in mid-gap (2.14 eV at the valence-band top and −1.87 eV at the conduction-band bottom), under the conditions of growth that favour the defect most, with chemical potentials, counted from the elements at 0 K, of −2.49 eV for Zn and −5.95 eV for W, in equilibrium with O₂ gas at 1000 K and 1 bar, solid WO₃ from the Materials Project and solid ZnWO₄ from the Materials Project. Under the conditions that favour it least, it costs 2.71 eV more. Where the energy is below zero, the defect would form until it had moved the Fermi level. These energies put the crystal 14 meV per atom above its competing phases of other formulas, which is within the functional's error, so it is taken as level with them, which narrows the chemical potentials' range or fixes them.", "At a charge of −2 the defect can capture a hole from the valence-band top, which frees 2.56 eV. Its luminescence isn't settled, since its levels aren't, so these numbers are only for information. The atoms then move, by 16.6 amu^½ Å in mass-weighted distance, and give 1.07 eV to phonons, so the emission peaks at 1.49 eV. Of that relaxation, 0.48 eV is the correction for the cell's size, mostly for the ions' polarisation beyond it. The motion and its forces are only those within the cell. By the forces that set off that motion, the phonons' mean energy is 65 meV, and so the Huang–Rhys factor is 16. That makes the band 0.62 eV wide at half its height in the cold, and 0.67 eV at 300 K. The two states' parabolas cross 0.52 eV up, which is the classical barrier to capture without light. Any error in HSE06's gap passes into these energies.", "At a charge of +4, +3, +1, 0, −1, −3 and −4 at least one starting structure didn't settle, or rearranged the whole cell, and is left out. Not every starting structure settled in the search for a distortion that traps a hole at a charge of −4, so a lower state at a charge of −3 may have been missed.", "These further numbers aren't settled. States at a charge of +3, +1, −1 and −4 aren't counted, since the whole cell rearranged. If they are counted, then by r²SCAN's own states, at +3, +2, +1, 0, −1, −2, −3 and −4, the metastable (+2/+1) lies 0.47 eV above the valence-band top, (+3/+1) lies 1.40 eV above the valence-band top, (+1/−1) lies 2.06 eV above the valence-band top, (−1/−2) lies 1.85 eV below the conduction-band bottom and (−2/−4) lies 1.27 eV below the conduction-band bottom. The formation energy in mid-gap is then 4.22 eV, under the conditions of growth that favour the defect most. At a charge of −3 the search for a trapped hole found one that is bound by 4.42 eV, but without the hole that structure relaxes in PBEsol to 0.91 eV below the counted one at −4. The distortion that traps the hole costs 0.51 eV, so that its light would peak at 0.10 eV.", "The remaining notes are on the crystal's structure and ground state.", "The crystal's relaxation began in space group P2_1/m with 14 atoms in the primitive cell, and ended within 0.03 Å of the higher symmetry of space group Cmcm."], "on_the_method": {"known_error": "This sort of defect wasn't checked systematically, but donors' levels deeper than 0.1 eV were 0.4 eV from measured ones on average, and anion vacancies' 0.6 eV; formation energies were 0.5 eV off for Schottky and Frenkel pairs, nearly all in halides, and a like calculation of neutral oxygen vacancies was 0.8 eV off."}}, "run_times": {"this_property": ["Our DFT code, r²SCAN single point, 2 runs (14 atoms): 8 s (60 k-points) and 16 s (234 k-points) on 4 vCPUs (AMD EPYC).", "Our DFT code, HSE06 single point with band energies (14 atoms, 30 k-points, bands at 7 k-points): 61 s on 16 vCPUs (AMD EPYC).", "Our DFT code, r²SCAN single point with band energies (14 atoms, 108 k-points, bands at 4 k-points): 12 s on 4 vCPUs (AMD EPYC).", "Our DFT code, r²SCAN DFPT Γ-point phonons, permittivity and Born charges with their ground state (14 atoms, 60 k-points, further k-points of its own for the field's response): 36 s on 16 vCPUs (AMD EPYC).", "pydefect, finite-size charge corrections, 43 runs: 2 to 10 s each on 4 vCPUs, summing to 2.2 min.", "Its runs, timed or not, include those on the perfect crystal, and any on an element, but not those behind its hull of competing phases."]}}